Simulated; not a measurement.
{"formula": "KLiCN2", "space_group": "P2/c", "property": "effective masses", "method": {"name": "r²SCAN without spin–orbit coupling or phonons, as the bare bands' conductivity masses, averaged over each edge's carriers at 300 K", "program": "The DFT code and BoltzTraP2 26.3.1", "known_error": "In our tests against HSE06 with spin–orbit coupling, r²SCAN's mean masses were 8% off for the electrons of 12 semiconductors and 13% off for the holes of nine, which were mostly too light."}, "notes": ["A carrier's mass is the harmonic mean over directions.", "The distance to the next band is the least at one k-point, among the states within 0.1 eV of the edge.", "Coordinates of k are in the reciprocal axes of the conventional cell.", "The remaining notes are on the crystal's structure and ground state.", "The gap in r²SCAN is typically 20 to 30% too narrow, by our tests."], "structure": {"cell": {"a": 5.657, "b": 4.207, "c": 5.969, "beta": 105}, "sites": [["K", "2e", 0, 0.2394, 0.25], ["Li", "2f", 0.5, 0.9849, 0.25], ["C", "2b", 0.5, 0.5, 0], ["N", "4g", 0.3422, 0.29, 0.9663]], "relaxed_in": "r²SCAN", "starting_structure": "a calculated one from the Alexandria database"}, "values": {"electron_mass_mₑ": 0.95, "electron_masses_by_direction_mₑ": {"at 2° from c": 0.76, "at 2° from the normal to the bc plane": 0.94, "along b": 1.3}, "electron_density_of_states_mass_mₑ": 0.96, "effective_density_of_conduction_states_at_300_K_per_cm3": 2.4e+19, "conduction_bottom_at": "Γ", "distance_to_the_next_conduction_band_eV": 0.32, "hole_mass_mₑ": 2.1, "hole_masses_by_direction_mₑ": {"along b": 0.84, "normal to the ab plane": 4.7, "along a": 22}, "hole_density_of_states_mass_mₑ": 4.0, "effective_density_of_valence_states_at_300_K_per_cm3": 2e+20, "valence_top_at": "zone-boundary point k = (0, 0.5, 0)", "distance_to_the_next_valence_band_eV": 0.09}, "ground_state": {"method": "r²SCAN", "program": "dft", "energy_above_hull_meV_per_atom": 49, "magnetic_order": "none"}, "run_times": {"this_property": ["r²SCAN single point with band energies (10 atoms, 60 k-points, bands at 116 k-points): 12 s on 4 vCPUs (Intel Xeon).", "r²SCAN single point with band energies, 4 runs (10 atoms, 60 k-points): from 5 s (bands at 257 k-points) to 8 s (bands at 320 k-points) on 16 vCPUs (Intel Xeon), summing to 27 s.", "BoltzTraP2, band interpolation and Boltzmann transport (10 atoms, 4 bands, 625 irreducible k-points): 6 s on 4 vCPUs (AMD EPYC).", "Together these used 8.4 vCPU-minutes."]}}